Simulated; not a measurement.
{"series": "Capture at the levels of Pb_Zn in wurtzite ZnO", "what_changes": "the charge", "about": "These values are gathered from the members' own records, and the series may have further members that aren't given here. A pair of members is compared in the methods that have both. The methods disagree on it if two put it in opposite orders, each by more than any stated margin, and it's otherwise too close to tell if one is within that margin. Signs are counted likewise. A percentage is null where the mean size is within the margin. Agreement between methods doesn't show that they're right.", "quantities": [{"quantity": "the level above the valence band, in eV", "methods_and_checks": ["DFT, in supercells of 120 to 224 sites, with the screened hybrid HSE06, r²SCAN with 1/ε∞ of exact exchange (DD-r²SCAN), the middle-range hybrid HISS and plain r²SCAN. Each has its own band edges and its own curves, along the line between the two charges' minima. A small v is a vacancy. HSE06's levels passed their lab check, missing 55 measured ones, mostly in Si, Ge and GaN, by 0.13 eV on average (10% of the gap), while HISS's and r²SCAN's failed it. HSE06's differences within a host missed by 0.14 eV, nearly their own mean size, its only three in oxides were about 0.4 eV too shallow, and no gate oxide or silicon nitride was checked."], "members": [{"member": "(+2/+1)", "HSE06": 1.09, "DD-r²SCAN": 1.46, "HISS": 1.65}, {"member": "(+1/0)", "HSE06": 1.5, "DD-r²SCAN": 1.89, "HISS": 1.96, "r²SCAN": 0.59}]}, {"quantity": "the mean of the two charges' relaxation energies, in eV", "methods_and_checks": ["DFT, in supercells of 120 to 224 sites, with the screened hybrid HSE06, r²SCAN with 1/ε∞ of exact exchange (DD-r²SCAN), the middle-range hybrid HISS and plain r²SCAN. Each has its own band edges and its own curves, along the line between the two charges' minima. A small v is a vacancy. These missed their lab check: 20 in HSE06, mostly in GaN, were too large by 0.17 eV on average (53% of their mean), as an offset and not a factor, though changes within a host were good to 28%."], "members": [{"member": "(+2/+1)", "HSE06": 0.86, "DD-r²SCAN": 0.93, "HISS": 1.03, "r²SCAN": 0.67}, {"member": "(+1/0)", "HSE06": 0.75, "DD-r²SCAN": 0.8, "HISS": 0.91, "r²SCAN": 0.59}], "agreement": {"margin": 0.03, "all methods": {"on_each_member's_sign": {"disagree": 0}, "on_each_pair's_order": {"disagree": 0}}, "DD-r²SCAN against HSE06": {"on_each_member's_sign": {"disagree": 0}, "on_each_pair's_order": {"disagree": 0}, "mean_difference": 0.06, "mean_absolute_difference_as_percent_of_the_mean_size": 7.5, "mean_absolute_difference_in_changes_between_members_as_percent_of_their_mean_size": 18.2}, "HISS against HSE06": {"on_each_member's_sign": {"disagree": 0}, "on_each_pair's_order": {"disagree": 0}, "mean_difference": 0.165, "mean_absolute_difference_as_percent_of_the_mean_size": 20.5, "mean_absolute_difference_in_changes_between_members_as_percent_of_their_mean_size": 9.1}, "r²SCAN against HSE06": {"on_each_member's_sign": {"disagree": 0}, "on_each_pair's_order": {"disagree": 0}, "mean_difference": -0.175, "mean_absolute_difference_as_percent_of_the_mean_size": 21.7, "mean_absolute_difference_in_changes_between_members_as_percent_of_their_mean_size": 27.3}}}, {"quantity": "the classical barrier to capturing an electron, in eV, where the level is in the gap and the curves give one under 2.5", "methods_and_checks": ["DFT, in supercells of 120 to 224 sites, with the screened hybrid HSE06, r²SCAN with 1/ε∞ of exact exchange (DD-r²SCAN), the middle-range hybrid HISS and plain r²SCAN. Each has its own band edges and its own curves, along the line between the two charges' minima. A small v is a vacancy. These missed their lab check: half of 16 in HSE06 were 0.12 to 2.3 eV where the measured activation energy is under 0.09, so a high one doesn't show that the real capture is slow."], "members": [{"member": "(+2/+1)", "note": "HSE06's, DD-r²SCAN's, HISS's and r²SCAN's rest on an extended curve.", "r²SCAN": 0.08}, {"member": "(+1/0)", "HSE06": 0.05, "r²SCAN": 0.0}]}, {"quantity": "the classical barrier to capturing a hole, in eV, where the level is in the gap and the curves give one under 2.5", "methods_and_checks": ["DFT, in supercells of 120 to 224 sites, with the screened hybrid HSE06, r²SCAN with 1/ε∞ of exact exchange (DD-r²SCAN), the middle-range hybrid HISS and plain r²SCAN. Each has its own band edges and its own curves, along the line between the two charges' minima. A small v is a vacancy. These missed their lab check: half of 16 in HSE06 were 0.12 to 2.3 eV where the measured activation energy is under 0.09, so a high one doesn't show that the real capture is slow."], "members": [{"member": "(+2/+1)", "HSE06": 0.01, "DD-r²SCAN": 0.07, "HISS": 0.09}, {"member": "(+1/0)", "r²SCAN": 0.0}]}]}